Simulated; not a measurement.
{"formula": "Ca2SnO4", "space_group": "Imma", "property": "point defect", "of": {"defect": "Cl on O's site", "site": ["O", "8h", 0, 0.0373, 0.2486]}, "method": {"name": "HSE06 supercell at one k-point, with the atoms held where r²SCAN left them after a search in PBEsol, and corrected for its size", "program": "VASP 6.6.1, with our DFT code for the band gap and the permittivities, and pydefect 0.10.1 for the correction"}, "notes": ["Charges from +1 to −1 were calculated, in a supercell of 70 atoms whose images lie 9.5 Å apart. There, at one mean-value k-point, away from Γ, VASP relaxed twelve defect structures with PBEsol, and then, with r²SCAN, the best at each charge that the defect held. A relaxation stops, often at its first step in the second functional, once it is predicted to gain under 4 meV more in the first or 8 meV in the second, and that gain is counted. One that runs out of steps may have up to 50 meV left. The size correction (after Kumagai and Oba) uses a static permittivity of 8.2 to 10.6 by axis. Of two sites it is on the one that is lowest at a charge of +1, by 0.45 eV in PBEsol. Its other charges were started only there, and on another site its levels may differ.", "VASP then ran HSE06 on three of the defect's structures and on the perfect cell, with the atoms held. Those are the states that were stable in r²SCAN or might become so, and the hybrid hasn't tested any other charge. The valence-band top is the perfect cell's highest level, moved by r²SCAN's step from its k-point to the true top, and the gap of 3.7 eV is HSE06's by our DFT code. These values leave out spin–orbit coupling, which hardly changes the ground state's gap.", "Only the nearest neighbours are listed, so longer bonds may be left out.", "The remaining notes are on the crystal's structure and ground state.", "The gap in r²SCAN is typically 20 to 30% too narrow, by our tests."], "caution": "Some of these results are doubtful; see the notes after them.", "values": {"host_band_gap_eV": 3.74, "stable_charges": null, "transition_levels": [{"charges": "+1/-1", "above_valence_band_eV": null, "below_conduction_band_eV": null}]}, "structure": {"cell": {"a": 6.474, "b": 6.645, "c": 9.523}, "sites": [["Ca", "4a", 0, 0, 0], ["Ca", "4e", 0, 0.25, 0.6114], ["Sn", "4c", 0.25, 0.25, 0.25], ["O", "8h", 0, 0.0373, 0.2486], ["O", "8i", 0.24, 0.25, 0.0364]], "relaxed_in": "r²SCAN", "starting_structure": "a guess, made by putting other elements into another crystal's structure, and relaxing or resizing it with learned potentials"}, "ground_state": {"method": "r²SCAN", "program": "our DFT code", "energy_above_hull_meV_per_atom": 77, "magnetic_order": "none"}, "notes_on_the_results": {"notes": ["As the Fermi level rises through the gap, the defect's charge seems to go from +1 to −1. (+1/−1) isn't settled: at a charge of 0, the study in r²SCAN, with self-interaction taken out, traps its electron, and the hybrid binds it less than that study does, and by under 0.6 eV if at all, on a structure from that study. Whatever that state's energy, the charges +1 and −1 cross 3.58 eV above the valence-band top and 0.16 eV below the conduction-band bottom, so the donor level is at least that deep. The charge of −1 may not be stable at all, since the state at a charge of 0 may lie lower.", "Counting from the valence-band top, the study from r²SCAN's energies, in the same gap, has (+1/0) at 3.33 eV; (0/−1) unsettled at 3.63 eV. That study's energy at a charge of 0 isn't plain r²SCAN's, whose self-interaction tends to spread a carrier. The trapped electron's energy is taken from its orbital, as calculated in the same structure without that carrier. Not all of that study's levels are settled.", "At a charge of +1, it has 2 Ca at 2.71 to 2.77 Å, 2 Sn at 2.74 to 2.79 Å and 3 O at 3.22 to 3.31 Å, where O had 2 Sn at 2.15 Å, 2 Ca at 2.33 to 2.38 Å and 3 O at 2.91 to 3.00 Å, and lies 0.6 Å off the site, and one Ca atom has moved 1.0 Å away from the defect's site. At a charge of −1, it has 3 Ca at 2.70 to 3.10 Å, 2 Sn at 2.95 to 3.27 Å and 4 O at 3.02 to 3.20 Å, where O had 2 Sn at 2.15 Å, 2 Ca at 2.33 to 2.38 Å and 1 O at 3.24 Å, and lies 1.1 Å off the site, and one O atom has moved 1.3 Å away from the defect's site.", "With self-interaction taken out, the study in r²SCAN traps an electron 0.41 eV from the conduction-band bottom, at a charge of 0. Methods can differ by half an eV or more on such a carrier, even on one structure.", "These further numbers aren't settled. A state at a charge of 0 isn't counted, since a carrier is bound less than in r²SCAN with its self-interaction taken out. If it is counted, then by HSE06's own states, at +1, 0 and −1, (+1/0) lies 0.23 eV inside the conduction band.", "HSE06 often makes so wide a gap too narrow, by a few tenths of an eV or, in the widest, by over 2 eV, so levels may lie further from one edge or both than is given, and one just inside the true gap may be missed.", "The remaining notes are on the crystal's structure and ground state.", "The crystal lies 77 meV per atom above another structure of this formula, a measured one (COD 1529022) in space group Pbam."], "on_the_method": {"known_error": "Twenty donors' levels were 0.13 eV from measured ones on average, but the eight deeper than 0.1 eV were 0.3 off and the worst 1.2."}}, "run_times": {"this_property": ["Our DFT code, r²SCAN single point (14 atoms, 48 k-points): 10 s on 4 vCPUs (AMD EPYC).", "Our DFT code, HSE06 single point with band energies (14 atoms, 48 k-points, bands at 2 k-points): 51 s on 16 vCPUs (AMD EPYC).", "Our DFT code, r²SCAN single point with band energies (14 atoms, 5×5×5 k-mesh, bands at 4 k-points): 15 s on 4 vCPUs (AMD EPYC).", "Our DFT code, r²SCAN DFPT Γ-point phonons, permittivity and Born charges with their ground state (14 atoms, 48 k-points, further k-points of its own for the field's response): 21 s on 16 vCPUs (AMD EPYC).", "pydefect, finite-size charge corrections, 17 runs: 2 to 3 s each on 4 vCPUs (AMD EPYC), summing to 39 s.", "Its runs, timed or not, include those on the perfect crystal, and the semilocal search for the defect's structures."]}}